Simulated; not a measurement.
{"formula": "MnFeAs", "space_group": "P-62m", "property": "plasma frequency and Fermi velocity", "method": {"name": "r²SCAN", "program": "The DFT code and BoltzTraP2 26.3.1", "known_error": "In our tests on 28 metals, its plasma frequencies missed the measured ones by 13% in the median and were mostly too high, most of all in the magnets Fe and FeSn, at 1.7 and 2.6 times the measured."}, "notes": ["BoltzTraP2 interpolated the bands from 150 irreducible k-points. The sums over the Fermi surface are at 300 K, without spin–orbit coupling. The plasma frequency is Drude's, unscreened. All electrons are taken to have one mean free path λ, which isn't calculated. Correlations that make electrons heavier are left out.", "These are the figures of the magnetic order that is given, and can change much with that order.", "The remaining notes are on the crystal's structure and ground state.", "A real form can lie above another if it is made at high pressure or temperature. DFT can also misrank two forms, as r²SCAN puts rutile above anatase, and hcp Co above bcc.", "r²SCAN puts the magnetic metals Cr, Fe and Co too low in energy beside many of their compounds, so one that has been made can seem unstable, most of all where that element is among its competing phases.", "r²SCAN can give a metal moments that are too large, or that the real one lacks, and can choose the wrong order.", "r²SCAN's large moments on Mn made several metals' volumes over 5% too large in our tests."], "caution": "The crystal's structure or ground state is in some doubt; see the notes after the results.", "values": {"plasma_frequency_eV": 2.14, "rms_fermi_velocity_1e5_m_per_s": 2.58, "resistivity_times_mean_free_path_1e-16_ohm_m2": 28.9, "lowest_plasma_frequency_eV": 1.82, "highest_plasma_frequency_eV": 2.68, "resistivity_times_mean_free_path_along_best_axis_1e-16_ohm_m2": 18.6, "resistivity_times_mean_free_path_along_worst_axis_1e-16_ohm_m2": 40.0}, "structure": {"cell": {"a": 6.273, "c": 3.738}, "sites": [["Mn", "3f", 0.4062, 0, 0], ["Fe", "3g", 0.7568, 0, 0.5], ["As", "1a", 0, 0, 0], ["As", "2d", "1/3", "2/3", 0.5]], "relaxed_in": "r²SCAN", "starting_structure": "a measured one from the Crystallography Open Database"}, "ground_state": {"method": "r²SCAN", "program": "dft", "energy_above_hull_meV_per_atom": 91, "magnetic_order": "antiferromagnetic"}, "notes_on_the_results": {"notes": ["The plasma frequency is 1.82 eV in the ab plane and 2.68 along c, with a root mean square of 2.14.", "The resistivity times λ is 40.0 × 10⁻¹⁶ Ω m² in the ab plane and 18.6 along c, with a harmonic mean of 28.9.", "The remaining notes are on the crystal's structure and ground state.", "Its volume ends 6% larger than in the measured structure from which it began, which is beyond the usual error.", "Another structure of this formula, one from the Materials Project in space group P4/nmm, lies 84 meV per atom below the crystal.", "A non-collinear magnetic order, of which none was calculated, is likely to be lower.", "In its magnetic order, a distortion strains the crystal by up to 1.0% and shifts atoms by up to 0.10 Å, which is averaged out in the structure that is given."]}, "run_times": {"this_property": ["r²SCAN single point with band energies, 3 runs (18 atoms, 480 k-points, spin-polarised): from 70 s (bands at 60 k-points) to 3.0 min (bands at 150 k-points) on 16 vCPUs, summing to 6.4 min.", "BoltzTraP2, band interpolation and Boltzmann transport, 2 runs (18 atoms): 4 s (16 bands, 60 irreducible k-points) and 5 s (18 bands, 150 irreducible k-points) on 4 vCPUs (AMD EPYC).", "Together these used 1.7 vCPU-hours."]}}